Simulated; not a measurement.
{"formula": "Ca2Rh4AgSb3", "space_group": "P-4m2", "property": "optical response and colour of a metal", "method": {"name": "r²SCAN", "program": "dft", "known_error": "In our tests on 21 metals, its reflectance near 633 nm missed the measured one by 4 percentage points in the median, but by 19 to 28 in copper, TiN and AuAl₂, and in an earlier test by 38 in VN."}, "notes": ["The spectrum is that of independent particles, without local fields or spin–orbit coupling. The free electrons' damping isn't calculated, but taken as 0.1 eV. The transitions between bands are smeared by 0.1 eV, and their lifetimes, which would smooth peaks and dips, are left out.", "A reflectance is a flat surface's at normal incidence, and the colour is that of its mirror reflection in daylight. They and ε are means over polarisations. The film is free-standing and has that mean ε, and the sunlight is AM1.5G. The sphere is far smaller than the wavelength, and a value for a range is a mean over photon energy.", "The lowest plasmon is taken as the first energy at which ε₁ rises through zero with an ε₂ under 2, or under 5 if that zero is sharp. The strongest peak of energy loss can lie far higher. Over 8 eV ε₁ often grazes zero, so the plasmon can be many eV wide, and another zero could have counted. Its energy hasn't been tested against measurement."], "values": {"unscreened_plasma_energy_of_free_electrons_eV": 3.57, "least_unscreened_plasma_energy_over_polarisations_eV": 3.39, "polarisation_of_plasmon_and_onset": "none, as they are those of the mean ε", "lowest_plasmon_eV": 14.04, "interband_onset_eV": null, "reflectance_percent": {"450 nm": 47, "550 nm": 51, "633 nm": 55, "650 nm": 56}, "permittivity_at_633_nm": {"ε1": -4.3, "ε2": 14}, "interband_ε2": {"0.5 eV": 60, "0.75 eV": 37, "1 eV": 34, "1.25 eV": 28, "1.5 eV": 21, "2 eV": 13, "3 eV": 9.1, "5 eV": 5.7}, "plasmonic_quality_−ε1/ε2_at_633_nm": 0.31, "colour_CIELAB": {"L*": 77, "a*": 1, "b*": 5, "C*": 5}, "sunlight_absorbed_by_an_opaque_piece_percent": 42, "daylight_through_a_10_nm_film_percent": 34, "width_of_hyperbolic_range_eV": 0.0, "absorption_of_a_small_sphere_in_water_um2_per_um3": {"400 to 700 nm": 23, "700 to 1350 nm": 6.2}, "mean_interband_ε2_from_800_to_2500_nm": 34}, "structure": {"cell": {"a": 4.308, "c": 11.105}, "sites": [["Ca", "2g", 0, 0.5, 0.2601], ["Rh", "1a", 0, 0, 0], ["Rh", "1b", 0.5, 0.5, 0], ["Rh", "2g", 0, 0.5, 0.6404], ["Ag", "1c", 0.5, 0.5, 0.5], ["Sb", "1d", 0, 0, 0.5], ["Sb", "2g", 0, 0.5, 0.8672]], "relaxed_in": "r²SCAN", "starting_structure": "a calculated one from the Alexandria database"}, "ground_state": {"method": "r²SCAN", "program": "dft", "energy_above_hull_meV_per_atom": 62, "magnetic_order": "none"}, "notes_on_the_results": {"notes": ["The free electrons' plasma energy is 3.57 eV (3.7 across c and 3.4 along c). The mean ε₁ first rises through zero at 3.86 eV, but with an ε₂ of 5.7 that is too damped to count as a plasmon. The lowest zero that is sharp, or has little loss, is the plasmon at 14.04 eV.", "The mean ε₂ of the transitions between bands is already over 1 at 0.3 eV, the lowest energy that is looked at, so no onset is given. A clear window, in which it stays under 1 just above the plasmon, is looked for only where the plasmon lies under 5 eV.", "At 633 nm, by axis, ε is −1.4 + 14i across c and −9.9 + 14i along c. Depending on the polarisation, it reflects 50% across c and 65% along c, a contrast of 16 points by the unrounded values.", "The absorption of a small sphere of it in water has no strong, clear peak between 0.5 and 5 eV, but rises to 53 μm² per μm³ by 5 eV. The sphere's plasmon needs ε₁ near −3.5 and a small ε₂.", "From 5.15 eV to 6.18 eV, ε₁ is negative for one polarisation and positive for another, and that is the widest of several such stretches. But to count as hyperbolic it has to be larger in size than ε₂ in both, and no such range is 0.05 eV wide. Within that stretch it comes nearest at 5.72 eV, where ε is 1.8 + 5.6i across c and −0.74 + 5.3i along c."]}, "run_times": {"this_property": ["r²SCAN single point with independent-particle optics (10 atoms, 294 k-points, 147-point k-mesh for the optics, 169 bands, k·p interpolation between the k-points): 94 s on 4 vCPUs (AMD EPYC)."]}}